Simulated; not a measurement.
{"formula": "TmNiBi", "space_group": "F-43m", "property": "electronic permittivity and Born charges", "method": {"name": "HSE06 perturbation theory, with the ions held, on the structure from r²SCAN", "program": "our DFT code", "known_error": "In our tests of HSE06 on 19 crystals without moments, the electronic permittivity was typically 2% from the measured one, and at worst 35% too low, but no tested crystal had 4f in the core."}, "notes": ["The indices and the reflectance, at normal incidence, hold well below the gap and above the vibrations, and the polarisability is by Clausius and Mossotti's relation.", "The structure's stability wasn't tested in HSE06.", "The values leave out spin–orbit coupling.", "The remaining notes are on the crystal's structure and ground state.", "Tm is calculated as trivalent, with its 4f electrons held in the core, so their moment and levels are left out. Its PAW file is pslibrary's, regenerated with an added f projector that was set by agreement with VASP.", "Tm's empty 4f level may really lie below the conduction band, and narrow the gap.", "Without spin–orbit coupling, the gap in r²SCAN of a compound of Pb, Bi or Po can be far wider than the real one, as it is in PbTe and Bi₂Te₃.", "The ground state's values with spin–orbit coupling are our DFT code's without it, plus the changes that VASP finds in r²SCAN, since our DFT code can't add it with our PAW files that hold 4f electrons in the core."], "caution": "Some of these results are doubtful; see the notes after them.", "values": {"electronic_permittivity": 17.9, "refractive_index": 4.23, "principal_refractive_indices": [4.231, 4.231, 4.231], "birefringence": 0.0, "reflectance_below_the_gap": 0.382, "electronic_polarisability_Å3_per_formula_unit": 13.1, "electronic_permittivity_tensor": [[17.9, 0, 0], [0, 17.9, 0], [0, 0, 17.9]], "born_charges_e": [{"site": "Tm", "mean": 2.38}, {"site": "Ni", "mean": -1.91}, {"site": "Bi", "mean": -0.47}]}, "structure": {"cell": {"a": 6.37}, "sites": [["Tm", "4a", 0, 0, 0], ["Ni", "4c", 0.25, 0.25, 0.25], ["Bi", "4b", 0.5, 0.5, 0.5]], "relaxed_in": "r²SCAN", "starting_structure": "a calculated one from the Materials Project"}, "ground_state": {"method": "r²SCAN", "program": "our DFT code", "energy_above_hull_meV_per_atom": 0, "magnetic_order_without_4f_moments": "none"}, "notes_on_the_results": {"notes": ["Where the gap without exact exchange is narrow or closed, as it is here, HSE06's electronic permittivity can be far off.", "The remaining notes are on the crystal's structure and ground state.", "The ground state's band edges weren't searched for again with spin–orbit coupling, so its gap with that may be too wide."]}, "run_times": {"this_property": ["Our DFT code, HSE06 single point (3 atoms, 5×5×5 k-mesh): 15 s on 16 vCPUs (AMD EPYC).", "Our DFT code, HSE06 DFPT permittivity and Born charges with their ground state (3 atoms, 5×5×5 k-mesh, 8×8×8 non-uniform k-mesh for the field's response in a reduced basis, 3×3×3 k-mesh for the exact exchange in that response): 91 s on 16 vCPUs (AMD EPYC).", "Together these used 28 vCPU-minutes."]}}